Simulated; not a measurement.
{"series": "Core levels after adsorption of the secondary amines on bare CoSi₂(111), ending in a Si–Co–Si trilayer", "what_changes": "the alkyl groups", "about": "These values are gathered from the members' own records, and the series may have further members that aren't given here. A pair of members is compared in the methods that have both. The methods disagree on it if two put it in opposite orders, each by more than any stated margin, and it's otherwise too close to tell if one is within that margin. Signs are counted likewise. A percentage is null where the mean size is within the margin. Agreement between methods doesn't show that they're right.", "quantities": [{"quantity": "N 1s binding energy from the Fermi level, in eV", "methods_and_checks": ["Plane-wave PAW DFT in VASP 6.6.1, as the difference of total energies with and without a core hole, corrected on a surface for the hole's periodic images. Each functional takes the same structure, which r²SCAN+rVV10 in our DFT code relaxed, mostly from a learned potential's proposal. Each element's binding energies are tied to one measured line, so the functionals' agreement on their size shows little, and it's their changes between members that test them. The runs have a frozen core, and on our test molecules r²SCAN's 2p shifts of Al, Si, P and S were on average 6 to 7% larger than all-electron PySCF's, by up to 0.6 eV, and some metals' were off by as large a share or more. A small shift whose initial- and final-state parts nearly cancel can be off by a larger one. A member with unlike atoms of an element gives the sort that its note names. Unless the quantity names an element, that atom can be of another element from one member to the next, as the one that binds comes first. Outside metals each face has its own zero, its vacuum level, so a change of binding energy between faces includes that of their potentials, and spectra wouldn't show it as it stands. Members can differ in their site and coverage, and their own records have the known errors."], "members": [{"member": "HNMe2", "note": "1s of N in HNMe2, bonded to H and 2 C, and to Si of the surface; its sort is unchecked against measurements", "r²SCAN": 400.74, "RPBE": 400.77, "PBEsol": 400.82}, {"member": "HNEtMe", "note": "1s of N in HNEtMe, bonded to H and 2 C, and to Si of the surface; its sort is unchecked against measurements", "r²SCAN": 400.6, "RPBE": 400.64, "PBEsol": 400.68}, {"member": "HNEt2", "note": "1s of N in HNEt2, bonded to H and 2 C, and to Si of the surface; its sort is unchecked against measurements", "r²SCAN": 400.46, "RPBE": 400.5, "PBEsol": 400.55}], "agreement": {"margin": 0.1, "all methods": {"on_each_member's_sign": {"agree": 3, "disagree": 0}, "on_each_pair's_order": {"agree": 3, "disagree": 0}}, "RPBE against r²SCAN": {"on_each_member's_sign": {"agree": 3, "disagree": 0}, "on_each_pair's_order": {"agree": 3, "disagree": 0}, "mean_difference": 0.0367, "mean_absolute_difference_as_percent_of_the_mean_size": 0.0, "mean_absolute_difference_in_changes_between_members_as_percent_of_their_mean_size": 3.6}, "PBEsol against r²SCAN": {"on_each_member's_sign": {"agree": 3, "disagree": 0}, "on_each_pair's_order": {"agree": 3, "disagree": 0}, "mean_difference": 0.0833, "mean_absolute_difference_as_percent_of_the_mean_size": 0.0, "mean_absolute_difference_in_changes_between_members_as_percent_of_their_mean_size": 3.6}}}, {"quantity": "shift of the named atom's line from the free molecule's, in eV", "methods_and_checks": ["Plane-wave PAW DFT in VASP 6.6.1, as the difference of total energies with and without a core hole, corrected on a surface for the hole's periodic images. Each functional takes the same structure, which r²SCAN+rVV10 in our DFT code relaxed, mostly from a learned potential's proposal. Each element's binding energies are tied to one measured line, so the functionals' agreement on their size shows little, and it's their changes between members that test them. The runs have a frozen core, and on our test molecules r²SCAN's 2p shifts of Al, Si, P and S were on average 6 to 7% larger than all-electron PySCF's, by up to 0.6 eV, and some metals' were off by as large a share or more. A small shift whose initial- and final-state parts nearly cancel can be off by a larger one. A member with unlike atoms of an element gives the sort that its note names. Unless the quantity names an element, that atom can be of another element from one member to the next, as the one that binds comes first. Outside metals each face has its own zero, its vacuum level, so a change of binding energy between faces includes that of their potentials, and spectra wouldn't show it as it stands. Members can differ in their site and coverage, and their own records have the known errors."], "members": [{"member": "HNMe2", "note": "1s of N in HNMe2, bonded to H and 2 C, and to Si of the surface; counted from free HNMe2's N bonded to H and 2 C; its sort is unchecked against measurements", "r²SCAN": 1.17, "RPBE": 0.98, "PBEsol": 1.05}, {"member": "HNEtMe", "note": "1s of N in HNEtMe, bonded to H and 2 C, and to Si of the surface; counted from free HNEtMe's N bonded to H and 2 C; its sort is unchecked against measurements", "r²SCAN": 1.25, "RPBE": 1.08, "PBEsol": 1.14}, {"member": "HNEt2", "note": "1s of N in HNEt2, bonded to H and 2 C, and to Si of the surface; counted from free HNEt2's N bonded to H and 2 C; its sort is unchecked against measurements", "r²SCAN": 1.31, "RPBE": 1.16, "PBEsol": 1.21}], "agreement": {"margin": 0.1, "all methods": {"on_each_member's_sign": {"agree": 3, "disagree": 0}, "on_each_pair's_order": {"agree": 1, "disagree": 0, "too_close_to_tell": 2}}, "RPBE against r²SCAN": {"on_each_member's_sign": {"agree": 3, "disagree": 0}, "on_each_pair's_order": {"agree": 1, "disagree": 0, "too_close_to_tell": 2}, "mean_difference": -0.17, "mean_absolute_difference_as_percent_of_the_mean_size": 13.7, "mean_absolute_difference_in_changes_between_members_as_percent_of_their_mean_size": null}, "PBEsol against r²SCAN": {"on_each_member's_sign": {"agree": 3, "disagree": 0}, "on_each_pair's_order": {"agree": 1, "disagree": 0, "too_close_to_tell": 2}, "mean_difference": -0.11, "mean_absolute_difference_as_percent_of_the_mean_size": 8.8, "mean_absolute_difference_in_changes_between_members_as_percent_of_their_mean_size": null}}}, {"quantity": "C 1s binding energy from the Fermi level, in eV", "methods_and_checks": ["Plane-wave PAW DFT in VASP 6.6.1, as the difference of total energies with and without a core hole, corrected on a surface for the hole's periodic images. Each functional takes the same structure, which r²SCAN+rVV10 in our DFT code relaxed, mostly from a learned potential's proposal. Each element's binding energies are tied to one measured line, so the functionals' agreement on their size shows little, and it's their changes between members that test them. The runs have a frozen core, and on our test molecules r²SCAN's 2p shifts of Al, Si, P and S were on average 6 to 7% larger than all-electron PySCF's, by up to 0.6 eV, and some metals' were off by as large a share or more. A small shift whose initial- and final-state parts nearly cancel can be off by a larger one. A member with unlike atoms of an element gives the sort that its note names. Unless the quantity names an element, that atom can be of another element from one member to the next, as the one that binds comes first. Outside metals each face has its own zero, its vacuum level, so a change of binding energy between faces includes that of their potentials, and spectra wouldn't show it as it stands. Members can differ in their site and coverage, and their own records have the known errors."], "members": [{"member": "HNMe2", "note": "1s of C in HNMe2, bonded to 3 H and N; its sort is unchecked against measurements", "r²SCAN": 285.98, "RPBE": 286.0, "PBEsol": 285.95}, {"member": "HNEtMe", "note": "1s of C in HNEtMe, bonded to 2 H, N and C; its sort is unchecked against measurements", "r²SCAN": 286.03, "RPBE": 286.06, "PBEsol": 286.05}, {"member": "HNEt2", "note": "1s of C in HNEt2, bonded to 2 H, N and C; its sort is unchecked against measurements", "r²SCAN": 285.93, "RPBE": 285.96, "PBEsol": 285.95}], "agreement": {"margin": 0.1, "all methods": {"on_each_member's_sign": {"agree": 3, "disagree": 0}, "on_each_pair's_order": {"agree": 0, "disagree": 0, "too_close_to_tell": 3}}, "RPBE against r²SCAN": {"on_each_member's_sign": {"agree": 3, "disagree": 0}, "on_each_pair's_order": {"agree": 0, "disagree": 0, "too_close_to_tell": 3}, "mean_difference": 0.0267, "mean_absolute_difference_as_percent_of_the_mean_size": 0.0, "mean_absolute_difference_in_changes_between_members_as_percent_of_their_mean_size": null}, "PBEsol against r²SCAN": {"on_each_member's_sign": {"agree": 3, "disagree": 0}, "on_each_pair's_order": {"agree": 0, "disagree": 0, "too_close_to_tell": 3}, "mean_difference": 0.00333, "mean_absolute_difference_as_percent_of_the_mean_size": 0.0, "mean_absolute_difference_in_changes_between_members_as_percent_of_their_mean_size": null}}}, {"quantity": "shift from the substrate's own line, of a surface atom that the species has changed, in eV", "methods_and_checks": ["Plane-wave PAW DFT in VASP 6.6.1, as the difference of total energies with and without a core hole, corrected on a surface for the hole's periodic images. Each functional takes the same structure, which r²SCAN+rVV10 in our DFT code relaxed, mostly from a learned potential's proposal. Each element's binding energies are tied to one measured line, so the functionals' agreement on their size shows little, and it's their changes between members that test them. The runs have a frozen core, and on our test molecules r²SCAN's 2p shifts of Al, Si, P and S were on average 6 to 7% larger than all-electron PySCF's, by up to 0.6 eV, and some metals' were off by as large a share or more. A small shift whose initial- and final-state parts nearly cancel can be off by a larger one. A member with unlike atoms of an element gives the sort that its note names. Unless the quantity names an element, that atom can be of another element from one member to the next, as the one that binds comes first. Outside metals each face has its own zero, its vacuum level, so a change of binding energy between faces includes that of their potentials, and spectra wouldn't show it as it stands. Members can differ in their site and coverage, and their own records have the known errors."], "members": [{"member": "HNMe2", "note": "2p3/2 of surface Si bonded to 3 Co and 3 Si, and to N of the species; its sort is unchecked against measurements", "r²SCAN": 0.05, "RPBE": 0.03, "PBEsol": 0.04}, {"member": "HNEtMe", "note": "2p3/2 of surface Si bonded to 3 Co and 3 Si, and to N of the species; its sort is unchecked against measurements", "r²SCAN": 0.05, "RPBE": 0.04, "PBEsol": 0.04}, {"member": "HNEt2", "note": "2p3/2 of surface Si bonded to 3 Co and 3 Si, and to N of the species; its sort is unchecked against measurements", "r²SCAN": 0.05, "RPBE": 0.03, "PBEsol": 0.04}], "agreement": {"margin": 0.1, "all methods": {"on_each_member's_sign": {"agree": 0, "disagree": 0, "too_close_to_tell": 3}, "on_each_pair's_order": {"agree": 0, "disagree": 0, "too_close_to_tell": 3}}, "RPBE against r²SCAN": {"on_each_member's_sign": {"agree": 0, "disagree": 0, "too_close_to_tell": 3}, "on_each_pair's_order": {"agree": 0, "disagree": 0, "too_close_to_tell": 3}, "mean_difference": -0.0167, "mean_absolute_difference_as_percent_of_the_mean_size": null, "mean_absolute_difference_in_changes_between_members_as_percent_of_their_mean_size": null}, "PBEsol against r²SCAN": {"on_each_member's_sign": {"agree": 0, "disagree": 0, "too_close_to_tell": 3}, "on_each_pair's_order": {"agree": 0, "disagree": 0, "too_close_to_tell": 3}, "mean_difference": -0.01, "mean_absolute_difference_as_percent_of_the_mean_size": null, "mean_absolute_difference_in_changes_between_members_as_percent_of_their_mean_size": null}}}]}